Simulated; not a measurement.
{"title": "Electromigration barriers: the Si adatom on HfSi(110)", "crystal": {"formula": "HfSi", "structure": "FeB type", "space group": "Pnma (62)", "r²SCAN conventional cell's edges in Å, and its angles": [6.868, 3.771, 5.226, 90.0, 90.0, 90.0]}, "face": "An ideal cut, bare and relaxed, with no search for a reconstruction or segregation. It has Hf and Si outermost. Of this plane's 4 ideal cuts it's the lowest in r²SCAN, at the exact composition. Of the 5 densest lattice planes that were compared, this has the lowest r²SCAN surface energy, as the mean of a cut's two sides. Those cuts are all between whole layers. A face with only part of its top layer wasn't among them, and can be lower.", "method": "Plane-wave PAW DFT, in a periodic slab of 96 atoms, 9.2 Å thick, with its lowest layers held, about 15 Å of vacuum and a dipole correction, at the perfect crystal's lattice at 0 K, with no spin–orbit coupling or zero-point energy. The learned potential PET-MAD proposed the starting structures, and gives none of the values. Structures and vibrations are r²SCAN's, without spin, with 0.25 eV of Gaussian smearing and k-points about 0.24 Å⁻¹ apart. Energies are single points on an interpolated mesh that is twice as fine, extrapolated from 0.15 eV of smearing to none, each with a search for lower electronic and magnetic states at 0.40 Å⁻¹. PBEsol and RPBE take those structures, scaled to their own volumes of the crystal. The smooth cutoff's middle is 360 eV in r²SCAN and 360 eV in the others. The vibrations of the saddle of hop 2, the saddle of hop 3, the saddle of hop 6 and the saddle of hop 7 were run separately, in 37 minutes on an H100, and aren't among its listed runs.", "lab_check": "This method missed its lab check. The main method differed from 11 measured barriers of a metal's own adatom, on faces of Al, Cu, Ir, Rh and W, by 22% on average (9 too high), and gave no value for 1 more. Our limit for passing is 20%. Vacancies, formation energies and compounds' faces are unchecked.", "our_tests": "In r²SCAN, on pure metals, larger slabs moved 47 defects' easiest barriers on average by 5% of their mean size (0.29 eV at most, and 8 by over 10%), their formation energies by 10% (0.22 eV, and 22), and 39 activation energies by 4% (0.28 eV, and 7). Denser k-points moved barriers and activation energies by under 1% on average, and δD's prefactor by up to twofold. Compounds' faces weren't tested so. A search can miss a lower form or route. ", "about": "As this defect travels it carries 1 Si atom with it. A migration barrier is the highest saddle of the lowest route found on which the defect advances without end, over the lowest form that has the same atoms, which needn't lie on that route. How much it carries depends on its number too, so the activation energy adds its formation energy, with atoms taken from or given to the bulk. That is an effective energy at 300 °C, with the chemical potentials that the bulk's single defects set at the exact composition. δD is its number per area in equilibrium, with its vibrations' entropy, times its diffusion coefficient and an atom's volume, on a terrace with no steps or thermal expansion. Neither δD nor the activation energy is given where it forms for under 0.15 eV in this slab, since a face with so cheap a defect wouldn't stay as it was cut. Rates are from classical harmonic transition-state theory, with the forms in equilibrium with each other, and are poor for barriers under about 0.15 eV. All methods use r²SCAN's vibrations of all the free atoms, in which any mode under 0.7 THz counts as that, but for a saddle's unstable one. Diffusion is that of a walk on the listed hops. A hop with no prefactor of its own takes that of r²SCAN's limiting one, and a form with no vibrations of its own takes the entropy of r²SCAN's lowest. The walk's count of parallel paths can be threefold off. The temperatures stand for a working chip, an accelerated test and the hottest step in making its wiring, at zero pressure. The current's force isn't calculated here. Lengths are in Å, volumes in Å³, charges in e and moments in μB. Bader charges are rough, and are left out where the program found their basins unstable.", "search": {"about": "The potential tried the extra atom's hops, alone and in exchange with a neighbour. The defect could have at most two further misplaced atoms or empty sites, within about 5 Å, and no deeper than 1.6 Å. It sought no saddle over 7 eV. r²SCAN screened the likely hops by single points, and refined the lowest routes by climbing-image elastic bands.", "on the potential": {"forms": 10, "elastic bands": 121}, "in r²SCAN": {"single points": 20, "relaxations": 6, "elastic bands": 8}}, "supercell": [[10.4524, -7.8349, 0.0], [10.4524, 7.8349, 0.0], [0.0, 0.0, 24.0]], "top layers of the clean face, in r²SCAN": {"Si": {"mean Bader charge": -1.29}, "Hf": {"mean Bader charge": 1.34}}, "forms, with energies over each method's lowest": [{"form": 1, "energy, eV": {"r²SCAN": 0.0, "PBEsol": 0.0, "RPBE": 0.0}, "in r²SCAN": {"parts": [{"part": "Si adatom", "height over the top": 0.07, "straight beneath": "no atom", "neighbours": {"Si": "2 at 2.36, 1 at 3.02", "Hf": "1 at 2.73, 1 at 2.85, 1 at 2.92, 1 at 3.07"}, "Bader charge": -0.59}], "structure": {"elements, in order": "Si20Hf20Si29Hf28", "positions": [[11.1798, -7.0196, 6.9379], [13.7929, -2.5845, 7.2222], [12.3382, -4.0098, 8.5907], [4.4989, 0.4254, 8.875], [11.1798, -0.9999, 10.2435], [5.9536, 0.8153, 6.9379], [8.5667, 5.2504, 7.2222], [7.112, 3.8251, 8.5907], [9.7251, 0.4254, 8.875], [16.4061, -0.9999, 10.2435], [11.1798, 0.8153, 6.9379], [13.7929, 5.2504, 7.2222], [12.3382, 3.8251, 8.5907], [14.9513, 0.4254, 8.875], [11.1798, 6.835, 10.2435], [16.4061, 0.8153, 6.9379], [8.5667, -2.5845, 7.2222], [7.112, -4.0098, 8.5907], [20.1776, 0.4254, 8.875], [5.9536, -0.9999, 10.2435], [3.2708, 0.0178, 6.5], [11.1101, -1.787, 7.6601], [4.5685, 3.0276, 8.1528], [1.9554, 1.2229, 9.3129], [13.7232, -1.7974, 9.8055], [8.497, 0.0178, 6.5], [16.3364, -1.787, 7.6601], [9.7947, 3.0276, 8.1528], [7.1816, 1.2229, 9.3129], [8.497, 6.0375, 9.8055], [13.7232, 0.0178, 6.5], [11.1101, 6.0479, 7.6601], [15.0209, 3.0276, 8.1528], [12.4078, 1.2229, 9.3129], [3.2708, -1.7974, 9.8055], [18.9495, 0.0178, 6.5], [5.8839, -1.787, 7.6601], [9.7947, -4.8073, 8.1528], [17.6341, 1.2229, 9.3129], [8.497, -1.7974, 9.8055], [13.7841, -4.3831, 10.5198], [12.3334, -5.7844, 11.908], [14.9579, -1.3659, 12.1455], [11.1102, -2.7605, 13.4925], [3.3469, 1.5911, 13.8147], [1.8435, 0.2559, 15.3572], [15.1665, -3.099, 15.638], [8.5523, 3.4423, 10.5293], [7.1227, 2.0464, 11.9451], [9.7301, 6.4675, 12.1449], [16.3731, -2.783, 13.4905], [8.5237, 1.7047, 14.0088], [7.0961, 0.2792, 15.3354], [9.9112, 4.6644, 15.5577], [13.7814, 3.442, 10.5314], [12.3547, 2.0259, 11.9186], [4.4952, -1.367, 12.1475], [11.1395, 5.0532, 13.5047], [13.7565, 1.6798, 14.0103], [12.3243, 0.2252, 15.3096], [4.6766, -3.1847, 15.5576], [8.5537, -4.3941, 10.5314], [17.5873, 2.0311, 11.9207], [9.7189, -1.3559, 12.1361], [5.9092, -2.7816, 13.4996], [8.5497, -6.1202, 14.0267], [17.551, 0.2785, 15.3207], [9.8487, -3.1534, 15.5381], [13.5999, -4.8759, 15.7259], [11.0884, -3.591, 10.958], [4.581, 1.2416, 11.4489], [12.4188, -0.5635, 12.6109], [13.7106, -3.5837, 13.1111], [11.1654, -5.3196, 14.3049], [15.0341, -0.5868, 14.6781], [5.8734, 4.2407, 10.9637], [9.785, 1.2385, 11.4653], [17.645, -0.5607, 12.614], [8.4903, 4.2514, 13.128], [5.8168, 2.4867, 14.294], [9.814, 7.2568, 14.6655], [17.7402, -2.2996, 15.6447], [11.095, 4.2331, 10.9709], [15.0159, 1.2328, 11.463], [1.9543, -0.5451, 12.6341], [13.7073, 4.2401, 13.1383], [11.0953, 2.4787, 14.2375], [4.6003, -0.6054, 14.687], [12.4897, 5.5449, 15.6649], [5.8685, -3.5972, 10.9689], [9.788, -6.6025, 11.468], [7.1874, -0.5566, 12.6199], [8.4736, -3.5776, 13.1255], [16.3229, 2.4862, 14.227], [9.8012, -0.5652, 14.6599], [7.2541, -2.2902, 15.659], [12.4694, -2.3926, 15.6828]]}}}, {"form": 2, "energy, eV": {"r²SCAN": 0.45, "PBEsol": 0.64, "RPBE": 0.35}, "in r²SCAN": {"parts": [{"part": "Si adatom", "height over the top": 1.47, "straight beneath": "no atom", "neighbours": {"Si": "1 at 2.27", "Hf": "1 at 2.79, 1 at 2.80, 1 at 2.82"}}]}}, {"form": 3, "energy, eV": {"r²SCAN": 0.91, "PBEsol": 1.07, "RPBE": 0.79}, "in r²SCAN": {"parts": [{"part": "Si adatom", "height over the top": 1.13, "straight beneath": "no atom", "neighbours": {"Si": "1 at 2.35", "Hf": "1 at 2.61, 1 at 2.66"}}]}}, {"form": 4, "energy, eV": {"r²SCAN": 1.11, "PBEsol": 1.2, "RPBE": 0.97}, "in r²SCAN": {"parts": [{"part": "Si adatom", "height over the top": 0.98, "straight beneath": "no atom", "neighbours": {"Si": "1 at 2.32", "Hf": "1 at 2.68, 1 at 2.75"}}]}}], "hops, with energies likewise": [{"hop": 1, "from form": 1, "to form": 3, "moves": ["Si goes 2.53 Å"], "saddle, eV": {"r²SCAN": 1.23, "PBEsol": 1.19, "RPBE": 1.09}}, {"hop": 2, "from form": 2, "to form": 4, "moves": ["Si goes 3.18 Å"], "saddle, eV": {"r²SCAN": 1.27, "PBEsol": 1.42, "RPBE": 1.12}, "r²SCAN Vineyard prefactor from form 1, THz": 7.7}, {"hop": 3, "from form": 2, "to form": 1, "moves": ["Si goes 2.05 Å, from Si's site to off the sites", "Si goes 1.91 Å, from off the sites to Si's site"], "saddle, eV": {"r²SCAN": 1.38, "PBEsol": 1.43, "RPBE": 1.18}, "r²SCAN Vineyard prefactor from form 1, THz": 27.0}, {"hop": 4, "from form": 3, "to form": 2, "moves": ["Si goes 2.97 Å"], "saddle, eV": {"r²SCAN": 1.43, "PBEsol": 1.63, "RPBE": 1.24}, "r²SCAN Vineyard prefactor from form 1, THz": 8.5}, {"hop": 5, "from form": 4, "to form": 1, "moves": ["Si goes 3.19 Å"], "saddle, eV": {"r²SCAN": 1.66, "PBEsol": 1.56, "RPBE": 1.44}, "r²SCAN Vineyard prefactor from form 1, THz": 35.0}, {"hop": 6, "from form": 2, "to form": 1, "moves": ["Si goes 5.28 Å"], "saddle, eV": {"r²SCAN": 1.68, "PBEsol": 1.75, "RPBE": 1.46}, "r²SCAN Vineyard prefactor from form 1, THz": 12.0}, {"hop": 7, "from form": 4, "to form": 3, "moves": ["Si goes 2.37 Å"], "saddle, eV": {"r²SCAN": 1.68, "PBEsol": 1.66, "RPBE": 1.48}, "r²SCAN Vineyard prefactor from form 1, THz": 65.0}], "directions": {"along [001]": {"the hops in one period of r²SCAN's route, each in some orientation and sense": [4, 3, 1], "limiting hop": {"r²SCAN": 4, "PBEsol": 4, "RPBE": 4}, "migration barrier, eV": {"r²SCAN": 1.43, "PBEsol": 1.63, "RPBE": 1.24, "spread": "0.38 eV, or 27% of their mean size"}, "rates": {"r²SCAN unstable mode, i THz": 2.7, "r²SCAN Vineyard prefactor from form 1, in the fixed cell, THz": 8.5, "log10 of the passages over one such saddle each way, per second, over the number of defects in the lowest form": {"100 °C": {"r²SCAN": -6.3, "PBEsol": -9.0, "RPBE": -3.9, "spread": 5.1}, "300 °C": {"r²SCAN": 0.4, "PBEsol": -1.4, "RPBE": 2.0, "spread": 3.4}, "400 °C": {"r²SCAN": 2.2, "PBEsol": 0.7, "RPBE": 3.6, "spread": 2.9}}}, "log10 of the defect's own diffusion coefficient at 300 °C, in cm²/s": {"r²SCAN": -14.2, "PBEsol": -15.3, "RPBE": -12.6}, "limiting saddle, in r²SCAN": {"moving atoms": [{"element": "Si", "off the straight line": 0.47, "neighbours": {"Si": "1 at 2.24", "Hf": "1 at 2.68"}, "Bader charge": -0.18}], "structure": {"elements, in order": "Si20Hf20Si29Hf28", "positions": [[11.1798, -7.0196, 6.9379], [13.7929, -2.5845, 7.2222], [12.3382, -4.0098, 8.5907], [4.4989, 0.4254, 8.875], [11.1798, -0.9999, 10.2435], [5.9536, 0.8153, 6.9379], [8.5667, 5.2504, 7.2222], [7.112, 3.8251, 8.5907], [9.7251, 0.4254, 8.875], [16.4061, -0.9999, 10.2435], [11.1798, 0.8153, 6.9379], [13.7929, 5.2504, 7.2222], [12.3382, 3.8251, 8.5907], [14.9513, 0.4254, 8.875], [11.1798, 6.835, 10.2435], [16.4061, 0.8153, 6.9379], [8.5667, -2.5845, 7.2222], [7.112, -4.0098, 8.5907], [20.1776, 0.4254, 8.875], [5.9536, -0.9999, 10.2435], [3.2708, 0.0178, 6.5], [11.1101, -1.787, 7.6601], [4.5685, 3.0276, 8.1528], [1.9554, 1.2229, 9.3129], [13.7232, -1.7974, 9.8055], [8.497, 0.0178, 6.5], [16.3364, -1.787, 7.6601], [9.7947, 3.0276, 8.1528], [7.1816, 1.2229, 9.3129], [8.497, 6.0375, 9.8055], [13.7232, 0.0178, 6.5], [11.1101, 6.0479, 7.6601], [15.0209, 3.0276, 8.1528], [12.4078, 1.2229, 9.3129], [3.2708, -1.7974, 9.8055], [18.9495, 0.0178, 6.5], [5.8839, -1.787, 7.6601], [9.7947, -4.8073, 8.1528], [17.6341, 1.2229, 9.3129], [8.497, -1.7974, 9.8055], [13.7823, -4.3924, 10.5276], [12.3622, -5.7922, 11.9247], [14.9521, -1.365, 12.145], [11.1591, -2.7673, 13.4973], [3.3151, 1.7025, 13.9999], [1.8763, 0.2872, 15.3326], [15.1474, -3.1647, 15.5612], [8.5573, 3.4429, 10.5293], [7.1332, 2.0335, 11.9193], [9.7258, 6.4724, 12.1428], [16.3715, -2.7714, 13.5046], [8.5399, 1.6826, 13.9944], [7.0804, 0.2735, 15.3226], [9.9017, 4.6824, 15.5587], [13.7808, 3.4434, 10.5289], [12.3563, 2.0368, 11.9173], [4.4969, -1.3645, 12.1423], [11.1384, 5.0679, 13.505], [13.7549, 1.6954, 14.0021], [12.3268, 0.2557, 15.3116], [4.6519, -3.1605, 15.5562], [8.5562, -4.3947, 10.5178], [17.5821, 2.0359, 11.9175], [9.7281, -1.3609, 12.1512], [5.9041, -2.7654, 13.5077], [8.5383, -6.119, 14.0017], [17.5492, 0.2887, 15.3136], [9.7163, -3.2237, 15.4223], [0.2853, 4.3344, 17.3914], [11.0947, -3.5969, 10.965], [4.5665, 1.2344, 11.4614], [12.42, -0.5477, 12.6009], [13.7251, -3.5861, 13.1275], [11.1133, -5.3356, 14.2492], [15.0454, -0.575, 14.6598], [12.4722, -2.3386, 15.7165], [5.8713, 4.2353, 10.9728], [9.7953, 1.2334, 11.46], [17.6427, -0.5515, 12.616], [8.4888, 4.2478, 13.1357], [5.8767, 2.4931, 14.2382], [9.8156, 7.2741, 14.6623], [17.7253, -2.2751, 15.6584], [11.0966, 4.2383, 10.9714], [15.0166, 1.2334, 11.4624], [1.9618, -0.5455, 12.6189], [13.7038, 4.2508, 13.1323], [11.0973, 2.4947, 14.2332], [4.5774, -0.5663, 14.6622], [12.4859, 5.5617, 15.663], [5.8677, -3.5969, 10.9701], [9.7958, -6.59, 11.4725], [7.1879, -0.5522, 12.6165], [8.4662, -3.5756, 13.1024], [16.3124, 2.4977, 14.2303], [9.8154, -0.5874, 14.687], [7.2125, -2.2838, 15.6995]]}}}, "across [001]": {"the hops in one period of r²SCAN's route, each in some orientation and sense": [5, 3, 2], "limiting hop": {"r²SCAN": 5, "PBEsol": 5, "RPBE": 5}, "migration barrier, eV": {"r²SCAN": 1.66, "PBEsol": 1.56, "RPBE": 1.44, "spread": "0.22 eV, or 14% of their mean size"}, "rates": {"r²SCAN unstable mode, i THz": 4.7, "r²SCAN Vineyard prefactor from form 1, in the fixed cell, THz": 35.0, "log10 of the passages over one such saddle each way, per second, over the number of defects in the lowest form": {"100 °C": {"r²SCAN": -8.8, "PBEsol": -7.5, "RPBE": -5.9, "spread": 2.9}, "300 °C": {"r²SCAN": -1.0, "PBEsol": -0.1, "RPBE": 0.9, "spread": 1.9}, "400 °C": {"r²SCAN": 1.1, "PBEsol": 1.9, "RPBE": 2.8, "spread": 1.7}}}, "log10 of the defect's own diffusion coefficient at 300 °C, in cm²/s": {"r²SCAN": -14.9, "PBEsol": -14.4, "RPBE": -13.0}, "limiting saddle, in r²SCAN": {"moving atoms": [{"element": "Si", "off the straight line": 0.44, "neighbours": {"Hf": "1 at 2.64, 1 at 2.80", "Si": "1 at 2.67, 1 at 2.96, 1 at 3.02, 1 at 3.36"}, "Bader charge": -0.41}], "structure": {"elements, in order": "Si20Hf20Si29Hf28", "positions": [[11.1798, -7.0196, 6.9379], [13.7929, -2.5845, 7.2222], [12.3382, -4.0098, 8.5907], [4.4989, 0.4254, 8.875], [11.1798, -0.9999, 10.2435], [5.9536, 0.8153, 6.9379], [8.5667, 5.2504, 7.2222], [7.112, 3.8251, 8.5907], [9.7251, 0.4254, 8.875], [16.4061, -0.9999, 10.2435], [11.1798, 0.8153, 6.9379], [13.7929, 5.2504, 7.2222], [12.3382, 3.8251, 8.5907], [14.9513, 0.4254, 8.875], [11.1798, 6.835, 10.2435], [16.4061, 0.8153, 6.9379], [8.5667, -2.5845, 7.2222], [7.112, -4.0098, 8.5907], [20.1776, 0.4254, 8.875], [5.9536, -0.9999, 10.2435], [3.2708, 0.0178, 6.5], [11.1101, -1.787, 7.6601], [4.5685, 3.0276, 8.1528], [1.9554, 1.2229, 9.3129], [13.7232, -1.7974, 9.8055], [8.497, 0.0178, 6.5], [16.3364, -1.787, 7.6601], [9.7947, 3.0276, 8.1528], [7.1816, 1.2229, 9.3129], [8.497, 6.0375, 9.8055], [13.7232, 0.0178, 6.5], [11.1101, 6.0479, 7.6601], [15.0209, 3.0276, 8.1528], [12.4078, 1.2229, 9.3129], [3.2708, -1.7974, 9.8055], [18.9495, 0.0178, 6.5], [5.8839, -1.787, 7.6601], [9.7947, -4.8073, 8.1528], [17.6341, 1.2229, 9.3129], [8.497, -1.7974, 9.8055], [13.7823, -4.3894, 10.5314], [12.3647, -5.7997, 11.9159], [14.9509, -1.3606, 12.1441], [11.151, -2.7799, 13.5028], [3.3181, 1.7032, 14.0096], [1.8746, 0.2679, 15.316], [15.1201, -3.1567, 15.5634], [8.5569, 3.4382, 10.5294], [7.12, 2.0408, 11.9052], [9.7314, 6.4753, 12.1398], [16.3596, -2.7694, 13.5065], [8.527, 1.6972, 13.9666], [7.109, 0.2936, 15.356], [9.8932, 4.6484, 15.5494], [13.7823, 3.4453, 10.5296], [12.3644, 2.0365, 11.9193], [4.5043, -1.3595, 12.1458], [11.1379, 5.0768, 13.4999], [13.7529, 1.7021, 13.9993], [9.6697, 1.3916, 16.3607], [4.6746, -3.1646, 15.5568], [8.5552, -4.3911, 10.5274], [17.5839, 2.0331, 11.9173], [9.7343, -1.3743, 12.1403], [5.9151, -2.7623, 13.5077], [8.5365, -6.1425, 13.9955], [17.5457, 0.2762, 15.3188], [9.9041, -3.2137, 15.548], [12.3038, 0.3015, 15.3604], [11.0967, -3.5976, 10.9723], [4.5645, 1.2336, 11.4589], [12.4164, -0.5418, 12.6329], [13.7138, -3.5816, 13.1362], [11.1033, -5.3538, 14.2247], [12.4793, -2.2698, 15.6653], [5.8684, 4.2418, 10.9678], [9.7923, 1.228, 11.48], [17.6431, -0.553, 12.6144], [8.4827, 4.2574, 13.1229], [5.8856, 2.4947, 14.2413], [9.8124, 7.2587, 14.6678], [17.7157, -2.293, 15.6598], [11.0981, 4.24, 10.9726], [15.02, 1.2352, 11.458], [1.9663, -0.5475, 12.6108], [13.718, 4.2617, 13.131], [11.0886, 2.5068, 14.2261], [4.594, -0.5695, 14.6726], [12.4869, 5.5311, 15.6582], [5.8702, -3.5957, 10.974], [9.7946, -6.5971, 11.4577], [7.1879, -0.5355, 12.6309], [8.4785, -3.5915, 13.1285], [16.3222, 2.4969, 14.2295], [9.8076, -0.626, 14.6671], [7.2708, -2.3014, 15.6656], [15.0421, -0.5672, 14.6671]]}}}}, "for reference, copper's adatom on (111), calculated alike": {"migration barrier, eV": {"r²SCAN": 0.05, "PBEsol": 0.05, "RPBE": 0.05}, "activation energy, with its formation, eV": {"r²SCAN": 0.94, "PBEsol": 0.99, "RPBE": 0.75}}, "doubts": ["In r²SCAN the Hf vacancy on (110) forms for under 0.15 eV, so in equilibrium this face wouldn't stay as it was cut.", "Some of these results are doubtful; see the notes after them."], "notes_on_the_results": {"doubts": ["We chose this cut among ideal ones. ", "In r²SCAN the Si adatom on (110) forms for under 0.15 eV, so in equilibrium this face wouldn't stay as it was cut."]}, "run_times": ["r²SCAN relaxation of the crystal, and its stresses in each functional, in the DFT code (8 atoms): 178 s on 16 vCPUs (Intel Xeon).", "r²SCAN relaxation of the clean face in the DFT code (24 atoms): 72 s on 16 vCPUs (Intel Xeon).", "r²SCAN relaxation (96 atoms): 39 s on 16 vCPUs (AMD EPYC).", "r²SCAN single point, with a search for lower electronic states, in the DFT code, 2 runs (96 to 97 atoms): 338 to 1,862 s each on 16 vCPUs (AMD EPYC, Intel Xeon).", "PBEsol single point, with a search for lower electronic states, in the DFT code (96 atoms): 374 s on 16 vCPUs (Intel Xeon).", "RPBE single point, with a search for lower electronic states, in the DFT code, 2 runs (96 to 97 atoms): 200 to 311 s each on 16 vCPUs (AMD EPYC, Intel Xeon 6975P-C).", "r²SCAN vibrations in the DFT code (96 atoms): 9,994 s on 16 vCPUs (Intel Xeon).", "search for forms and paths on a learned potential, 2 runs (97 atoms): 816 to 1,087 s each on 16 vCPUs (AMD EPYC).", "r²SCAN single points on proposed structures in the DFT code, 4 runs (97 atoms): 187 to 423 s each on 16 vCPUs (Intel Xeon, Intel Xeon 6975P-C, Intel Xeon Platinum 8488C).", "r²SCAN relaxation, 6 runs (97 atoms): 11 to 23 s each on one H100.", "r²SCAN climbing-image elastic band in the DFT code, 5 runs (97 atoms): 480 to 1,509 s each on 16 vCPUs (AMD EPYC, AMD EPYC 9755, Intel Xeon).", "r²SCAN climbing-image elastic band in the DFT code, 3 runs (97 atoms): 32 to 37 s each on one H100.", "r²SCAN single point, with a search for lower electronic states, in the DFT code, 10 runs (97 atoms): 22 to 39 s each on one H100.", "PBEsol single point, with a search for lower electronic states, in the DFT code, 11 runs (97 atoms): 16 to 22 s each on one H100.", "RPBE single point, with a search for lower electronic states, in the DFT code, 10 runs (97 atoms): 16 to 31 s each on one H100.", "r²SCAN vibrations, for some of the atoms, in the DFT code, 3 runs (97 atoms): 138 to 140 s each on one H100.", "r²SCAN vibrations, for some of the atoms, in the DFT code, 9 runs (97 atoms): 3,825 to 10,295 s each on 16 vCPUs (AMD EPYC, Intel Xeon, Intel Xeon 6975P-C).", "r²SCAN single points on proposed structures in the DFT code (97 atoms): 8 s on one H100."]}